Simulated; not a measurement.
{"formula": "Pb2SnAs2S6", "space_group": "P-3", "property": "band gap", "method": {"name": "HSE06, without phonons or spin–orbit coupling, but for the values that name the coupling", "program": "dft", "known_error": "In our tests on 56 compounds of Tl, Pb or Bi, HSE06 without spin–orbit coupling missed the measured gap by 0.5 eV on average, and was usually too wide."}, "notes": ["HSE06's band edges were sought on its k-mesh, at points where the ground state's bands lie at or near their edges, and where its own levels pointed to a narrower gap. So a place that symmetry doesn't fix is usually taken from those bands, and is only rough.", "The change that spin–orbit coupling makes to the gap is from HSE06 made self-consistent with it.", "In our tests on 16 gaps under 4 eV, HSE06 with the coupling was 0.2 eV narrower than measured on average, and it can be 1 eV narrower in an ionic crystal.", "Coordinates of k are in the reciprocal axes of the conventional cell."], "structure": {"cell": {"a": 6.931, "c": 6.757}, "sites": [["Pb", "2d", "1/3", "2/3", 0.3862], ["Sn", "1a", 0, 0, 0], ["As", "2d", "1/3", "2/3", 0.8959], ["S", "6g", 0.0957, 0.3548, 0.729]], "relaxed_in": "r²SCAN+rVV10", "starting_structure": "a calculated one from the Alexandria database"}, "values": {"band_gap_eV": 1.28, "gap_type": "indirect", "valence_top_at": "Γ", "conduction_bottom_at": "near k = (0.57, −0.21, 0.03)", "least_direct_gap_eV": 1.74, "least_direct_gap_at": "Γ", "band_gap_with_spin_orbit_eV": 0.96, "least_direct_gap_with_spin_orbit_eV": 1.45}, "ground_state": {"method": "r²SCAN+rVV10", "program": "dft", "energy_above_hull_meV_per_atom": 78, "band_gap_eV": 0.94, "band_gap_with_spin_orbit_eV": 0.64, "magnetic_order": "none"}, "run_times": {"this_property": ["HSE06 single point with band energies, 2 runs (11 atoms): 13 s (18 k-points, bands at 2 k-points) and 40 s (4×4×4 k-mesh, bands at 5 k-points) on 16 vCPUs (Intel Xeon).", "HSE06+SOC single point with band energies (11 atoms, 18 k-points, bands at 2 k-points): 2.5 min on 16 vCPUs (Intel Xeon).", "Together these used 55 vCPU-minutes."]}}